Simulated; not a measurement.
{"formula": "InAlF6", "space_group": "P-31c", "property": "relaxed structure and formation energy", "method": {"name": "r²SCAN", "program": "dft", "known_error": "On oxides and halides in our tests, it missed measured formation enthalpies by 0.07 eV per atom and volumes by 1% on average. Its competing phases and elements may have used any of our builds. Put on one zero, their energies agreed within 0.13 meV per atom in nine of ten, but about one magnetic run in fifty ended in another state."}, "notes": ["A learned potential took the relaxation's first steps, and DFT finished it. No distortion of lower symmetry was looked for, except any that an order of spins or orbitals brings, so the crystal may be unstable against one.", "The hull is built from a list of measured and predicted phases of these elements, in the same method. Most of those were relaxed by a learned potential and then loosely by DFT, which in a few left the potential's cell as it was.", "The formation energy is relative to tetragonal In, fcc Al and F₂ molecules.", "The gap of a halide in r²SCAN is typically 25 to 35% too narrow, by our tests."], "values": {"formation_energy_eV_per_atom": -3.327, "energy_above_hull_meV_per_atom": 10, "cohesive_energy_eV_per_atom": 4.74, "band_gap_eV": 6.13, "gap_is_direct": false, "least_direct_gap_eV": 6.23, "density_g_per_cm3": 4.42, "volume_Å3_per_atom": 12.01, "magnetic_order": "none", "dimensions_of_bonding": 3, "is_polar": false, "nearest_neighbours_Å": {"Al–F": 1.81, "In–F": 2.08}, "neighbours": {"In": "6 F at 2.08 Å [InF₆ octahedron, angles 85 to 99°]", "Al": "6 F at 1.81 Å [AlF₆ octahedron]", "F": "1 Al at 1.81 Å and 1 In at 2.08 Å (Al–F–In 139°)"}, "shortest_distances_of_other_pairs_Å": {"In–Al": 3.65}, "lowest_mixture_of_other_formulas": [{"formula": "AlF3", "space_group": "R-3c", "share_of_atoms": 0.5, "formation_energy_eV_per_atom": -3.87, "structure_is_from": "the Materials Project"}, {"formula": "InF3", "space_group": "R-3c", "share_of_atoms": 0.5, "formation_energy_eV_per_atom": -2.804, "structure_is_from": "the Materials Project"}], "energy_above_that_mixture_meV_per_atom": 10}, "structure": {"cell": {"a": 4.924, "c": 9.149}, "sites": [["In", "2c", "1/3", "2/3", 0.25], ["Al", "2b", 0, 0, 0], ["F", "12i", 0.0169, 0.3074, 0.1147]], "relaxed_in": "r²SCAN", "before_relaxation": {"source": "a calculated one from the Alexandria database", "space_group": "P-31c", "cell": {"a": 5.045, "c": 9.269}, "sites": [["In", "2c", "1/3", "2/3", 0.25], ["Al", "2b", 0, 0, 0], ["F", "12i", 0.0256, 0.3083, 0.1142]]}}, "notes_on_the_results": {"notes": ["Through its 6 F, In shares corners with 6 Al. Through its 6 F, Al shares corners with 6 In.", "Another structure of this formula, one from Alexandria in space group R-3, lies 10 meV per atom below the crystal. That structure has a formation energy of −3.337 eV per atom and 12.6 Å³ per atom, and is listed with 8 atoms in its primitive cell. On its own mesh of k-points, that structure's gap is 6.3 eV in r²SCAN.", "No moments survive from a start with parallel spins.", "The band gap is indirect, from a point near k = (0.67, −0.33, 0.09) to Γ. The least direct gap lies at Γ. Here k is in the reciprocal axes of the conventional cell."]}, "run_times": {"relaxation_and_ground_state": ["The learned potential PET-MAD, first guess at the structure, which DFT may not use (16 atoms): 15 s on 4 vCPUs (AMD EPYC).", "r²SCAN single point, 2 runs (16 atoms): 11 s (75 k-points, spin-polarised) and 11 s (256 k-points) on 4 vCPUs (AMD EPYC).", "r²SCAN relaxation (16 atoms, 75 k-points, 6 steps): 13 s on 4 vCPUs (AMD EPYC).", "r²SCAN single point with band energies, 2 runs (16 atoms, 75 k-points): 7 s (bands at 10 k-points) and 14 s (bands at 55 k-points) on 4 vCPUs (AMD EPYC).", "Together these used 4.7 vCPU-minutes."]}}